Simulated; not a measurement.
{"formula": "RbLaF4", "space_group": "Pnma", "property": "phonon spectrum", "method": {"name": "harmonic phonons by finite displacements in r²SCAN", "program": "The DFT code for the forces and phonopy 4.13 for the interpolation, with our own scripts for the force constants and sums", "known_error": "In our tests of r²SCAN on insulators without moments, the highest optical frequency at Γ, without any longitudinal shift, was typically 1.3% from the measured one (91 crystals) and the entropy at 298 K 1.2% (62), with nine in ten within about 6 and 4%, but one soft polar mode was 30% too low."}, "notes": ["The force constants are from frozen waves at 8 distinct wavevectors, on a superlattice that is at least 7 Å across.", "The LO–TO splitting is from Born charges and ε∞ found by perturbation theory with r²SCAN.", "The optical frequencies at Γ are without the shift of the longitudinal modes.", "On a superlattice under 10 Å across the displacements may be off by 5% or more, since it has few of the long waves on which they rest.", "The sums over the modes are given whether or not the crystal survives to each temperature, and leave out anharmonicity and thermal expansion.", "An instability between the calculated wavevectors could be missed, as could a weak one to a uniform strain.", "The Debye temperature is that of a Debye spectrum with the same mean frequency, and can lie far from the usual one, which rests on the sound waves.", "The dispersion's lines are in the reciprocal axes of the conventional cell, and run from Γ up to the wave that doubles the primitive cell. A point with * is interpolated, which is least sure for the lowest branches, and can make a real mode imaginary. At ζ = 0 the longitudinal modes have their shift for that direction. On a superlattice under 10 Å across, a low mode with * can be off by half or more, as one was in our test of HfVGe.", "Wavevectors q are in the reciprocal axes of the conventional cell.", "The remaining notes are on the crystal's structure and ground state.", "The gap of a halide in r²SCAN is typically 25 to 35% too narrow, by our tests."], "structure": {"cell": {"a": 6.466, "b": 3.858, "c": 16.136}, "sites": [["Rb", "4c", 0.2237, 0.25, 0.2009], ["La", "4c", 0.2519, 0.25, 0.9413], ["F", "4c", 0.0957, 0.25, 0.8108], ["F", "4c", 0.1085, 0.25, 0.3692], ["F", "4c", 0.1344, 0.25, 0.5375], ["F", "4c", 0.4997, 0.25, 0.4436]], "relaxed_in": "r²SCAN", "starting_structure": "a measured one from the Crystallography Open Database"}, "values": {"has_imaginary_modes": false, "highest_frequency_cm-1": 411, "optical_frequencies_at_gamma_cm-1": [35, 40, 44, 59, 59, 61, 62, 65, 83, 89, 90, 92, 95, 109, 109, 110, 121, 135, 135, 150, 151, 156, 160, 180, 180, 180, 189, 190, 190, 190, 193, 198, 205, 207, 208, 211, 211, 214, 215, 224, 228, 228, 232, 247, 261, 263, 263, 263, 265, 265, 266, 274, 275, 275, 278, 286, 292, 296, 299, 300, 300, 306, 318, 320, 384, 395, 398, 400, 403], "highest_longitudinal_frequency_at_gamma_cm-1": 411, "frequencies_at_zone_boundary_cm-1": {"q = (0, 0, 1/2)": [20, 20, 24, 24, 39, 39, 55, 55, 59, 59, 74, 74, 94, 94, 96, 96, 108, 108, 120, 120, 136, 136, 151, 151, 158, 158, 180, 180, 186, 186, 189, 189, 190, 190, 206, 206, 208, 208, 211, 211, 214, 214, 228, 228, 229, 229, 252, 252, 263, 263, 265, 265, 270, 270, 274, 274, 279, 279, 290, 290, 300, 300, 304, 304, 319, 319, 388, 388, 398, 398, 408, 408], "q = (1/2, 0, 0)": [48, 48, 49, 49, 55, 55, 60, 60, 73, 73, 76, 76, 79, 79, 84, 84, 106, 106, 117, 117, 129, 129, 135, 135, 159, 159, 170, 170, 178, 178, 189, 189, 194, 194, 201, 201, 209, 209, 212, 212, 218, 218, 238, 238, 245, 245, 257, 257, 262, 262, 263, 263, 265, 265, 275, 275, 290, 290, 298, 298, 301, 301, 311, 311, 338, 338, 342, 342, 398, 398, 410, 410], "q = (1/2, 0, 1/2)": [49, 49, 49, 49, 55, 55, 60, 60, 73, 73, 76, 76, 80, 80, 84, 84, 110, 110, 113, 113, 124, 124, 138, 138, 159, 159, 170, 170, 178, 178, 189, 189, 194, 194, 201, 201, 209, 209, 212, 212, 218, 218, 238, 238, 243, 243, 257, 257, 262, 262, 262, 262, 265, 265, 281, 281, 288, 288, 298, 298, 301, 301, 309, 309, 338, 338, 342, 342, 398, 398, 410, 410], "q = (0, 1/2, 0)": [73, 73, 77, 77, 84, 84, 86, 86, 96, 96, 106, 106, 114, 114, 114, 114, 117, 117, 120, 120, 156, 156, 157, 157, 160, 160, 162, 162, 170, 170, 171, 171, 182, 182, 183, 183, 207, 207, 209, 209, 225, 225, 226, 226, 239, 239, 243, 243, 257, 257, 262, 262, 270, 270, 280, 280, 287, 287, 291, 291, 301, 301, 309, 309, 314, 314, 322, 322, 390, 390, 393, 393], "q = (1/2, 1/2, 1/2)": [75, 75, 75, 75, 83, 83, 83, 83, 100, 100, 100, 100, 103, 103, 103, 103, 117, 117, 117, 117, 152, 152, 152, 152, 161, 161, 161, 161, 170, 170, 170, 170, 190, 190, 190, 190, 208, 208, 208, 208, 227, 227, 227, 227, 243, 243, 243, 243, 266, 266, 266, 266, 272, 272, 272, 272, 288, 288, 288, 288, 302, 302, 302, 302, 316, 316, 316, 316, 391, 391, 391, 391], "q = (1/2, 1/2, 0)": [76, 76, 76, 76, 81, 81, 81, 81, 98, 98, 98, 98, 107, 107, 107, 107, 116, 116, 116, 116, 152, 152, 152, 152, 161, 161, 161, 161, 170, 170, 170, 170, 190, 190, 190, 190, 208, 208, 208, 208, 228, 228, 228, 228, 243, 243, 243, 243, 267, 267, 267, 267, 271, 271, 271, 271, 288, 288, 288, 288, 303, 303, 303, 303, 316, 316, 316, 316, 391, 391, 391, 391], "q = (0, 1/2, 1/2)": [77, 77, 77, 77, 79, 79, 89, 89, 90, 90, 109, 109, 113, 113, 116, 116, 117, 117, 119, 119, 156, 156, 158, 158, 158, 158, 163, 163, 170, 170, 171, 171, 183, 183, 183, 183, 206, 206, 209, 209, 225, 225, 226, 226, 239, 239, 242, 242, 256, 256, 263, 263, 271, 271, 281, 281, 287, 287, 289, 289, 302, 302, 310, 310, 313, 313, 322, 322, 390, 390, 393, 393]}, "dispersion_cm-1": {"(ζ, 0, 0)": {"ζ = 0": [0, 0, 0, 35, 40, 44, 59, 59, 61, 62, 65, 83, 89, 90, 92, 95, 109, 110, 111, 121, 135, 135, 151, 156, 156, 160, 180, 180, 180, 189, 190, 190, 190, 193, 198, 205, 207, 208, 211, 214, 215, 224, 228, 228, 232, 247, 261, 262, 263, 263, 264, 265, 265, 266, 274, 275, 276, 278, 292, 296, 299, 300, 300, 306, 318, 320, 384, 389, 395, 400, 400, 405], "ζ = 1/4*": [30, 31, 44, 46, 47, 50, 56, 57, 61, 64, 78, 79, 87, 90, 90, 91, 95, 106, 109, 123, 131, 136, 144, 144, 156, 163, 174, 179, 179, 181, 188, 189, 191, 192, 202, 207, 207, 208, 210, 211, 219, 221, 233, 234, 234, 247, 257, 258, 262, 263, 265, 265, 266, 267, 268, 277, 285, 291, 295, 296, 300, 300, 301, 316, 317, 326, 364, 377, 395, 396, 405, 409], "ζ = 1/2": [48, 48, 49, 49, 55, 55, 60, 60, 73, 73, 76, 76, 79, 79, 84, 84, 106, 106, 117, 117, 129, 129, 135, 135, 159, 159, 170, 170, 178, 178, 189, 189, 194, 194, 201, 201, 209, 209, 212, 212, 218, 218, 238, 238, 245, 245, 257, 257, 262, 262, 263, 263, 265, 265, 275, 275, 290, 290, 298, 298, 301, 301, 311, 311, 338, 338, 342, 342, 398, 398, 410, 410]}, "(0, ζ, 0)": {"ζ = 0": [0, 0, 0, 35, 40, 44, 59, 59, 62, 63, 65, 83, 89, 90, 92, 95, 109, 109, 111, 121, 135, 135, 150, 151, 156, 160, 180, 180, 184, 189, 190, 190, 193, 198, 205, 207, 208, 211, 211, 213, 215, 224, 228, 228, 232, 247, 249, 261, 263, 263, 265, 265, 266, 274, 275, 275, 278, 286, 292, 296, 299, 300, 300, 306, 318, 320, 384, 390, 395, 397, 400, 403], "ζ = 1/4*": [45, 51, 59, 65, 65, 70, 75, 76, 76, 84, 89, 96, 107, 107, 107, 108, 118, 127, 128, 134, 143, 146, 147, 150, 156, 159, 166, 167, 171, 173, 174, 181, 195, 197, 198, 198, 204, 205, 220, 220, 220, 222, 228, 229, 232, 238, 251, 251, 255, 256, 257, 259, 259, 278, 279, 281, 281, 282, 286, 298, 304, 309, 312, 317, 318, 328, 351, 352, 387, 388, 393, 396], "ζ = 1/2": [73, 73, 77, 77, 84, 84, 86, 86, 96, 96, 106, 106, 114, 114, 114, 114, 117, 117, 120, 120, 156, 156, 157, 157, 160, 160, 162, 162, 170, 170, 171, 171, 182, 182, 183, 183, 207, 207, 209, 209, 225, 225, 226, 226, 239, 239, 243, 243, 257, 257, 262, 262, 270, 270, 280, 280, 287, 287, 291, 291, 301, 301, 309, 309, 314, 314, 322, 322, 390, 390, 393, 393]}, "(0, 0, ζ)": {"ζ = 0": [0, 0, 0, 35, 40, 44, 59, 59, 61, 62, 65, 83, 89, 90, 92, 95, 109, 111, 118, 121, 135, 138, 150, 151, 156, 162, 180, 180, 180, 189, 190, 190, 190, 193, 198, 207, 208, 211, 211, 214, 214, 215, 224, 228, 228, 232, 247, 261, 263, 263, 263, 265, 265, 273, 274, 275, 275, 284, 286, 296, 296, 300, 300, 306, 318, 320, 384, 395, 397, 398, 403, 411], "ζ = 1/4*": [10, 12, 20, 29, 35, 49, 56, 59, 59, 59, 67, 80, 92, 93, 95, 96, 103, 115, 116, 121, 135, 137, 151, 151, 156, 160, 180, 180, 182, 189, 189, 190, 190, 190, 201, 207, 208, 211, 211, 212, 214, 215, 226, 228, 228, 231, 248, 257, 263, 263, 265, 265, 266, 272, 274, 274, 277, 282, 288, 293, 300, 300, 300, 306, 318, 320, 385, 392, 398, 398, 405, 410], "ζ = 1/2": [20, 20, 24, 24, 39, 39, 55, 55, 59, 59, 74, 74, 94, 94, 96, 96, 108, 108, 120, 120, 136, 136, 151, 151, 158, 158, 180, 180, 186, 186, 189, 189, 190, 190, 206, 206, 208, 208, 211, 211, 214, 214, 228, 228, 229, 229, 252, 252, 263, 263, 265, 265, 270, 270, 274, 274, 279, 279, 290, 290, 300, 300, 304, 304, 319, 319, 388, 388, 398, 398, 408, 408]}}, "density_of_states": {"bin_width_cm-1": 25, "percent_of_modes": [0, 2, 7, 9, 8, 4, 10, 8, 9, 7, 11, 7, 8, 2, 1, 5, 1]}, "mean_frequency_cm-1": 203, "mean_frequency_by_element_cm-1": {"Rb": 94, "La": 146, "F": 244}, "debye_temperature_of_the_mean_frequency_K": 389, "widest_gap_cm-1": 0, "zero_point_energy_meV_per_atom": 37.7, "vibrational_free_energy_meV_per_atom": {"50 K": 37, "100 K": 34, "200 K": 18, "298 K": -8, "600 K": -131, "1000 K": -352}, "vibrational_entropy_J_per_K_mol_atoms": {"50 K": 2.9, "100 K": 9.3, "200 K": 21.3, "298 K": 30.0, "600 K": 46.6, "1000 K": 59.1}, "isochoric_heat_capacity_J_per_K_mol_atoms": {"50 K": 5.7, "100 K": 13.4, "200 K": 20.5, "298 K": 22.7, "600 K": 24.4, "1000 K": 24.7}, "isochoric_specific_heat_at_298_K_J_per_g_K": 0.454, "mean_on_site_force_constant_N_per_m": {"Rb": 52, "La": 225, "F": 73}, "rms_displacement_along_one_axis_at_298_K_Å": {"Rb": 0.12, "La": 0.081, "F": 0.112}, "rms_displacement_along_one_axis_at_0_K_Å": {"Rb": 0.049, "La": 0.034, "F": 0.065}, "rms_displacement_by_axis_at_298_K_Å": {"Rb": {"a": 0.106, "b": 0.138, "c": 0.113}, "La": {"a": 0.081, "b": 0.073, "c": 0.088}, "F": {"a": 0.113, "b": 0.109, "c": 0.113}}}, "ground_state": {"method": "r²SCAN", "program": "dft", "energy_above_hull_meV_per_atom": 0, "magnetic_order": "none"}, "notes_on_the_results": {"notes": ["The zone's boundary is listed only where a wave doubles the cell. The softest mode there has 49% of its kinetic energy on La, 26% on Rb and 25% on F, and moves the atoms mostly along b.", "The spectrum has no gap wider than 6 cm⁻¹."]}, "run_times": {"this_property": ["r²SCAN single point (24 atoms, 48 k-points): 25 s on 4 vCPUs (AMD EPYC).", "r²SCAN single point, 98 runs: from 11 s (24 atoms, 48 k-points) to 37 s (48 atoms, 24 k-points) on 16 vCPUs (AMD EPYC), summing to 40 min.", "r²SCAN DFPT permittivity and Born charges with their ground state (24 atoms, 24 k-points, further k-points of its own for the field's response): 17 s on 16 vCPUs (AMD EPYC).", "phonopy, phonon spectrum and thermal properties from given force constants (24 atoms): 5 s on 4 vCPUs (AMD EPYC).", "phonopy, phonon density of states from given force constants (24 atoms): 3 s on 4 vCPUs (AMD EPYC).", "phonopy, phonon dispersion from given force constants (24 atoms): 2 s on 4 vCPUs (AMD EPYC).", "Together these used 11 vCPU-hours."]}}